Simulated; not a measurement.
{"formula": "TiMnSi2", "space_group": "Immm", "property": "orbital make-up of the electronic states", "method": {"name": "r²SCAN, with Löwdin's projections of the states", "program": "our DFT code", "known_error": "In our tests on 61 crystals, our DFT code and VASP agreed within 0.05 eV on a centre and 1 point on a share nine times in ten, but another choice of orbitals often changes a share by 10 to 60% of itself, and typically moves a centre by 0.1 eV, or by 0.3 for an early metal's d and 0.7 for a metal's p."}, "notes": ["Our DFT code projects the states on free atoms' orbitals, made orthogonal by Löwdin's method, and our own script averages over energy, so counts and shares are approximate.", "A shell's centre is the mean energy of the middle 80% of its filled states, over all its element's atoms, and its marks are the means around their 10% and 90% points. Its count includes its share of the bonds, so a formally empty shell has one too.", "Energies are from the Fermi level, and states are counted down to −12 eV, or −17 for Ti 3d and Si 3p. A shell may have gaps between its marks, so its centre is a mean and needn't be a level. Weight in a distant band can pull a mark far out, and the centre too.", "Densities of states are of both spins, and are converged to about 5%, except beside narrow peaks and in dips. Those at the Fermi level are averaged over about 0.1 eV, so beside a steep edge they take in its tail.", "The rest of the states lies in shells that aren't named, such as most elements' outer s, or in no orbital, as between the atoms. Most metals' empty p shells aren't projected on, so their neighbours' counts and shares take in part of that weight.", "The remaining notes are on the crystal's structure and ground state.", "r²SCAN can give a metal moments that are too large, or that the real one lacks, and can choose the wrong order."], "values": {"filled_shells": {"Ti 3d": {"electrons_per_atom": 3.0, "centre_eV": -2.2, "lower_mark_eV": -5.8, "upper_mark_eV": -0.4}, "Mn 3d": {"electrons_per_atom": 6.1, "centre_eV": -2.2, "lower_mark_eV": -4.8, "upper_mark_eV": -0.6}, "Si 3p": {"electrons_per_atom": 2.9, "centre_eV": -4.12, "lower_mark_eV": -8.7, "upper_mark_eV": -1.4}}, "states_at_the_fermi_level_per_eV_per_atom": 0.42, "mean_states_per_eV_per_atom_in_ranges_from_the_fermi_level": {"−1.5 to 0 eV": 0.66, "−0.3 to 0 eV": 0.54, "0 to 0.3 eV": 0.42, "0 to 1.5 eV": 0.66}, "shares_at_the_fermi_level_percent": {"Ti 3d": 41, "Mn 3d": 40, "Si 3p": 13, "the rest": 6}, "states_at_the_fermi_level_per_eV_per_atom_of_its_element": {"Ti 3d": 0.69, "Mn 3d": 0.66, "Si 3p": 0.11}}, "structure": {"cell": {"a": 4.947, "b": 7.716, "c": 16.451}, "sites": [["Ti", "4i", 0, 0, 0.1417], ["Ti", "8l", 0, 0.2649, 0.4066], ["Mn", "4g", 0, 0.249, 0], ["Mn", "8k", 0.25, 0.25, 0.25], ["Si", "4e", 0.2561, 0, 0], ["Si", "4f", 0.2578, 0.5, 0], ["Si", "4i", 0, 0, 0.3031], ["Si", "4j", 0.5, 0, 0.2061], ["Si", "8l", 0, 0.3471, 0.1342]], "relaxed_in": "r²SCAN", "starting_structure": "a calculated one from the Alexandria database"}, "ground_state": {"method": "r²SCAN", "program": "our DFT code", "energy_above_hull_meV_per_atom": 0, "magnetic_order": "antiferromagnetic"}, "notes_on_the_results": {"notes": ["Within 1.5 eV of the Fermi level the density of states, per eV and atom and averaged over about 0.1 eV, is highest (0.96) at +1.40 eV. Within 1.5 eV of the Fermi level it is lowest (0.39) at +0.10 eV."]}, "run_times": {"this_property": ["Our DFT code, r²SCAN single point with density of states (48 atoms, 105 k-points, 468-point k-mesh for the density of states, spin-polarised): 17 min on 16 vCPUs (AMD EPYC)."]}}